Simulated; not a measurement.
{"material": "Sb(0001) on BP(110) (zinc blende structure)", "family": "metal films on covalent crystals", "design": {"metal": "Sb(0001)", "substrate": "BP(110)"}, "interface": "Sb(0001) on BP(110) (zinc blende structure)", "metal_structure": "α-arsenic", "model": "A clean film on a clean face, at 0 K. It is strained to a common cell with at least six of its atoms to a layer, and never to a smaller one or a multiple of that, even where the two lattices match, so it usually meets the face at many different sites. The work of adhesion is the work to part them, or twice the metal's surface energy if that is less. The contact angle follows from it by the Young–Dupré equation.", "method": "r²SCAN+rVV10 with PAW at 450 eV, in the DFT code. The learned potential PET-MAD searched for the face's reconstruction and the film's placing, and DFT relaxed the lowest that it found, with the ceramic's lower half held and the film's outer layers rigid. There is no dipole correction. Each material's crystal and surface energy, and an insulator's band edges, were calculated once beforehand, and aren't among this design's timed runs.", "check_against_measurements": {"summary": "This method failed its check. The work of adhesion was compared with published wetting, mostly read at second hand. Nearly all is of liquid drops, whose works were divided by 0.78, the median ratio of the liquids' measured tensions to the calculated surface energies. On 27 pairs, changes were 0.65 J/m² off, where 0.45 was allowed and predicting none gives 0.61, and the values were 0.7 J/m² too high on average, perhaps because the measured faces were oxidised. Changes of metal on one crystal were 0.44 off, against 0.70, and changes of crystal 0.92, against 0.36. The angle was not scored, and the height and the barrier are unchecked. Only six of the listed crystals were compared, and no film of Sb, Bi or a compound.", "properties": {}}, "warnings": ["A barrier below about 1 eV may be no barrier at all, since r²SCAN's Fermi level stops near its own conduction edge, which lies up to 0.8 eV below HSE06's."], "work_of_adhesion_J_per_m2": 0.52, "work_to_part_J_per_m2": 0.52, "work_to_part_before_sides_relax_J_per_m2": 1.46, "work_to_part_by_PET_MAD_J_per_m2": 0.29, "given_back_as_sides_relax_J_per_m2": {"film": 0.43, "ceramic": 0.51}, "contact_angle_degrees": 43, "metal_surface_energy_J_per_m2": 0.3, "ceramic_surface_energy_mean_of_both_faces_J_per_m2": 2.31, "first_layer_above_highest_ceramic_atom_angstrom": 2.08, "first_layer_to_nearest_ceramic_atom": {"Sb–B": {"least_angstrom": 2.35, "mean_angstrom": 2.92, "film_atoms": 6, "film_atoms_near_the_least": 3, "near_means_within_angstrom": 0.35}, "Sb–P": {"least_angstrom": 2.59, "mean_angstrom": 2.87, "film_atoms": 6, "film_atoms_near_the_least": 4, "near_means_within_angstrom": 0.35}}, "in_the_top_angstrom_of_a_cell_of_the_bare_face": "1 P and 1 B", "area_angstrom2": 101.6, "film_principal_strains": [0.0467, -0.0029], "angle_as_laid_between_film_shortest_in_plane_bond_and_face_shortest_repeat_degrees": 31.2, "k_mesh": [6, 1, 1], "electron_barrier_with_HSE06_edges_eV": 0.98, "ceramic_HSE06_gap_on_its_mesh_eV": 1.99, "barrier_range_over_the_middle_atoms_eV": 0.31, "barrier_definition": "The bulk's HSE06 conduction edge, lined up on the electrostatic potential at the slab's middle atoms, less the slab's r²SCAN+rVV10 Fermi level. The range is the span of those atoms' line-ups. That span is between single sites of a thin, relaxed slab, and isn't the mean's error. In 173 test designs the innermost atoms alone moved the mean by at most about 0.25 eV.", "bulk_HSE06_and_r2SCAN_edges_seconds_on_16_CPUs": 7, "crystals": ["Sb is indexed in R-3m, with a = 4.328 Å, c = 11.344 Å, as DFT relaxed it. It started from the Crystallography Open Database's entry 9009655, which PET-MAD relaxed first."], "structure_relaxed_by_PET_MAD": {"cell_angstrom": [[0.0, 4.53, 0.0], [-22.422, 0.0, 0.0], [0.0, 0.0, 30.453]], "elements": ["B", "B", "B", "B", "B", "B", "B", "P", "P", "P", "P", "P", "P", "P", "B", "B", "B", "B", "B", "B", "B", "P", "P", "P", "P", "P", "P", "P", "B", "B", "B", "B", "B", "B", "B", "P", "P", "P", "P", "P", "P", "P", "B", "B", "B", "B", "B", "B", "B", "P", "P", "P", "P", "P", "P", "P", "B", "B", "B", "B", "B", "B", "B", "P", "P", "P", "P", "P", "P", "P", "B", "B", "B", "B", "B", "B", "B", "P", "P", "P", "P", "P", "P", "P", "Sb", "Sb", "Sb", "Sb", "Sb", "Sb", "Sb", "Sb", "Sb", "Sb", "Sb", "Sb", "Sb", "Sb", "Sb", "Sb", "Sb", "Sb", "Sb", "Sb", "Sb", "Sb", "Sb", "Sb", "Sb", "Sb", "Sb", "Sb", "Sb", "Sb", "Sb", "Sb", "Sb", "Sb", "Sb", "Sb"], "positions_angstrom": [[-17.617, 2.015, 5.973], [-14.414, 2.015, 5.973], [-11.211, 2.015, 5.973], [-8.008, 2.015, 5.973], [-4.804, 2.015, 5.973], [-1.601, 2.015, 5.973], [-20.82, 2.015, 5.973], [-19.219, 1.071, 5.5], [-16.016, 1.071, 5.5], [-12.812, 1.071, 5.5], [-9.609, 1.071, 5.5], [-6.406, 1.071, 5.5], [-3.203, 1.071, 5.5], [-22.422, 1.071, 5.5], [-19.219, 4.529, 7.23], [-16.016, 4.529, 7.23], [-12.813, 4.529, 7.23], [-9.61, 4.529, 7.23], [-6.406, 4.529, 7.23], [-3.203, 4.529, 7.23], [0.0, 4.529, 7.23], [-17.617, 3.426, 7.231], [-14.414, 3.426, 7.231], [-11.211, 3.426, 7.231], [-8.008, 3.426, 7.231], [-4.805, 3.426, 7.231], [-1.601, 3.426, 7.231], [-20.82, 3.426, 7.231], [-17.618, 2.265, 8.842], [-14.414, 2.265, 8.842], [-11.211, 2.265, 8.842], [-8.008, 2.265, 8.842], [-4.805, 2.265, 8.842], [-1.602, 2.265, 8.842], [-20.821, 2.265, 8.842], [-19.219, 1.132, 8.842], [-16.016, 1.132, 8.842], [-12.813, 1.132, 8.842], [-9.61, 1.132, 8.842], [-6.406, 1.132, 8.842], [-3.203, 1.132, 8.842], [0.0, 1.132, 8.842], [-19.222, 0.006, 10.465], [-16.017, 0.002, 10.442], [-12.81, 0.01, 10.463], [-9.601, 0.002, 10.448], [-6.415, -0.01, 10.435], [-3.194, -0.015, 10.427], [-0.008, -0.004, 10.445], [-17.627, 3.4, 10.458], [-14.406, 3.404, 10.451], [-11.212, 3.4, 10.448], [-8.004, 3.391, 10.46], [-4.808, 3.397, 10.411], [-1.604, 3.387, 10.456], [-20.822, 3.394, 10.455], [-17.636, 2.268, 12.082], [-14.395, 2.276, 12.062], [-11.212, 2.265, 12.046], [-7.977, 2.266, 12.103], [-4.806, 2.21, 11.939], [-1.634, 2.255, 12.096], [-20.826, 2.25, 12.053], [-19.232, 1.132, 12.108], [-16.01, 1.192, 12.04], [-12.805, 1.143, 12.101], [-9.602, 1.178, 12.063], [-6.397, 1.108, 12.053], [-3.217, 1.109, 12.025], [-0.008, 1.156, 12.07], [-19.288, 4.461, 13.647], [-15.994, 4.38, 13.342], [-12.787, 4.465, 13.635], [-9.627, 4.354, 13.375], [-6.29, 4.464, 13.609], [-3.316, 4.5, 13.584], [0.022, 4.323, 13.378], [-17.614, 3.453, 13.7], [-14.419, 3.386, 13.72], [-11.187, 3.353, 13.695], [-7.975, 3.474, 13.743], [-4.79, 3.257, 13.538], [-1.652, 3.488, 13.712], [-20.854, 3.292, 13.738], [-12.651, 0.735, 15.912], [-31.093, 2.475, 16.156], [-19.788, 0.753, 15.879], [-16.31, 2.557, 15.974], [-27.169, 1.091, 15.22], [-23.896, 2.65, 16.189], [-11.402, 3.013, 17.322], [-29.753, 0.083, 17.522], [-18.76, 2.963, 17.458], [-15.04, 0.289, 17.493], [-26.594, 3.258, 17.224], [-22.377, 0.316, 17.324], [-13.881, 2.71, 19.661], [-10.144, 0.444, 19.661], [-21.355, 2.71, 19.661], [-17.618, 0.444, 19.661], [-28.829, 2.71, 19.661], [-25.092, 0.444, 19.661], [-12.636, 0.444, 21.172], [-31.321, 2.71, 21.172], [-20.11, 0.444, 21.172], [-16.373, 2.71, 21.172], [-27.584, 0.444, 21.172], [-23.847, 2.71, 21.172], [-11.39, 2.71, 23.443], [-30.075, 0.444, 23.443], [-18.864, 2.71, 23.443], [-15.127, 0.444, 23.443], [-26.338, 2.71, 23.443], [-22.601, 0.444, 23.443], [-13.881, 2.71, 24.953], [-10.144, 0.444, 24.953], [-21.355, 2.71, 24.953], [-17.618, 0.444, 24.953], [-28.829, 2.71, 24.953], [-25.092, 0.444, 24.953]]}, "structure_relaxed_by_DFT": {"cell_angstrom": [[0.0, 4.53, 0.0], [-22.422, 0.0, 0.0], [0.0, 0.0, 30.453]], "elements": ["B", "B", "B", "B", "B", "B", "B", "P", "P", "P", "P", "P", "P", "P", "B", "B", "B", "B", "B", "B", "B", "P", "P", "P", "P", "P", "P", "P", "B", "B", "B", "B", "B", "B", "B", "P", "P", "P", "P", "P", "P", "P", "B", "B", "B", "B", "B", "B", "B", "P", "P", "P", "P", "P", "P", "P", "B", "B", "B", "B", "B", "B", "B", "P", "P", "P", "P", "P", "P", "P", "B", "B", "B", "B", "B", "B", "B", "P", "P", "P", "P", "P", "P", "P", "Sb", "Sb", "Sb", "Sb", "Sb", "Sb", "Sb", "Sb", "Sb", "Sb", "Sb", "Sb", "Sb", "Sb", "Sb", "Sb", "Sb", "Sb", "Sb", "Sb", "Sb", "Sb", "Sb", "Sb", "Sb", "Sb", "Sb", "Sb", "Sb", "Sb", "Sb", "Sb", "Sb", "Sb", "Sb", "Sb"], "positions_angstrom": [[-17.617, 2.015, 5.973], [-14.414, 2.015, 5.973], [-11.211, 2.015, 5.973], [-8.008, 2.015, 5.973], [-4.804, 2.015, 5.973], [-1.601, 2.015, 5.973], [-20.82, 2.015, 5.973], [-19.219, 1.071, 5.5], [-16.016, 1.071, 5.5], [-12.812, 1.071, 5.5], [-9.609, 1.071, 5.5], [-6.406, 1.071, 5.5], [-3.203, 1.071, 5.5], [-22.422, 1.071, 5.5], [-19.219, 4.529, 7.23], [-16.016, 4.529, 7.23], [-12.813, 4.529, 7.23], [-9.61, 4.529, 7.23], [-6.406, 4.529, 7.23], [-3.203, 4.529, 7.23], [0.0, 4.529, 7.23], [-17.617, 3.426, 7.231], [-14.414, 3.426, 7.231], [-11.211, 3.426, 7.231], [-8.008, 3.426, 7.231], [-4.805, 3.426, 7.231], [-1.601, 3.426, 7.231], [-20.82, 3.426, 7.231], [-17.618, 2.265, 8.842], [-14.414, 2.265, 8.842], [-11.211, 2.265, 8.842], [-8.008, 2.265, 8.842], [-4.805, 2.265, 8.842], [-1.602, 2.265, 8.842], [-20.821, 2.265, 8.842], [-19.219, 1.132, 8.842], [-16.016, 1.132, 8.842], [-12.813, 1.132, 8.842], [-9.61, 1.132, 8.842], [-6.406, 1.132, 8.842], [-3.203, 1.132, 8.842], [0.0, 1.132, 8.842], [-19.221, 0.007, 10.454], [-16.015, -0.0, 10.441], [-12.808, 0.016, 10.464], [-9.599, 0.006, 10.448], [-6.413, -0.004, 10.436], [-3.193, -0.012, 10.425], [-0.008, -0.004, 10.443], [-17.624, 3.405, 10.456], [-14.402, 3.409, 10.455], [-11.211, 3.411, 10.45], [-8.001, 3.402, 10.46], [-4.805, 3.403, 10.406], [-1.603, 3.393, 10.457], [-20.822, 3.404, 10.449], [-17.632, 2.263, 12.062], [-14.396, 2.277, 12.055], [-11.208, 2.279, 12.035], [-7.977, 2.279, 12.089], [-4.799, 2.218, 11.927], [-1.626, 2.252, 12.082], [-20.828, 2.261, 12.029], [-19.235, 1.135, 12.072], [-16.006, 1.193, 12.04], [-12.799, 1.144, 12.097], [-9.603, 1.192, 12.06], [-6.391, 1.116, 12.046], [-3.213, 1.107, 12.019], [-0.0, 1.154, 12.066], [-19.273, 4.478, 13.596], [-15.998, 4.356, 13.324], [-12.785, 4.467, 13.622], [-9.622, 4.394, 13.396], [-6.286, 4.497, 13.616], [-3.302, 4.518, 13.595], [0.032, 4.325, 13.402], [-17.626, 3.44, 13.67], [-14.406, 3.379, 13.713], [-11.186, 3.345, 13.699], [-7.977, 3.494, 13.711], [-4.793, 3.287, 13.504], [-1.64, 3.469, 13.697], [-20.819, 3.287, 13.716], [-12.653, 0.741, 15.865], [-31.165, 2.15, 15.93], [-19.71, 0.881, 15.706], [-16.264, 2.499, 15.974], [-27.174, 1.152, 15.169], [-23.971, 2.588, 16.133], [-11.318, 3.048, 17.212], [-29.796, -0.294, 17.407], [-18.762, 3.118, 17.356], [-14.994, 0.216, 17.443], [-26.936, 3.389, 17.172], [-22.288, 0.323, 16.934], [-13.919, 2.539, 19.638], [-10.182, 0.274, 19.638], [-21.393, 2.539, 19.638], [-17.656, 0.274, 19.638], [-28.867, 2.539, 19.638], [-25.13, 0.274, 19.638], [-12.673, 0.274, 21.148], [-31.358, 2.539, 21.148], [-20.147, 0.274, 21.148], [-16.41, 2.539, 21.148], [-27.621, 0.274, 21.148], [-23.884, 2.539, 21.148], [-11.427, 2.539, 23.419], [-30.113, 0.274, 23.419], [-18.901, 2.539, 23.419], [-15.164, 0.274, 23.419], [-26.376, 2.539, 23.419], [-22.638, 0.274, 23.419], [-13.919, 2.539, 24.93], [-10.182, 0.274, 24.93], [-21.393, 2.539, 24.93], [-17.656, 0.274, 24.93], [-28.867, 2.539, 24.93], [-25.13, 0.274, 24.93]]}, "run_times": ["search of a film's placings with PET-MAD (120 atoms): 100 s on 16 vCPUs (AMD EPYC).", "r²SCAN+rVV10 relaxation of a slab, 5 runs (36 to 120 atoms): 29 to 497 s each on 16 vCPUs (AMD EPYC, Intel Xeon).", "r²SCAN+rVV10 levels of a slab (120 atoms): 49 s on 16 vCPUs (Intel Xeon)."]}